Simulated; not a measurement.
{"formula": "NaGaBr4", "space_group": "Pnma", "property": "lattice thermal conductivity", "of": {"temperature_K": 300}, "method": {"name": "the phonons' Boltzmann equation with three-phonon, four-phonon and isotope scattering, and wave-like tunnelling between branches, on forces from r²SCAN+rVV10", "program": "The DFT code, phono3py 4.13 and FourPhonon 1.3, with our own scripts for the force constants", "known_error": "In our tests near 300 K, some in PBEsol, crystals that were too anharmonic for this method or had imaginary modes came out at 0.3 to 4 times the measured value."}, "notes": ["The crystal is taken as perfectly ordered, and any mixing of its elements on one kind of site, as in a solid solution, would usually lower the conductivity, and greatly if their masses differ widely.", "An element's sites are numbered in the order in which the structure lists them.", "Wavevectors q are in the reciprocal axes of the conventional cell.", "The remaining notes are on the crystal's structure and ground state.", "The gap of a halide in r²SCAN+rVV10 is typically 25 to 35% too narrow, by our tests."], "caution": "Some of these results are doubtful; see the notes after them.", "values": {"conductivity_W_per_m_K": null}, "structure": {"cell": {"a": 13.708, "b": 7.376, "c": 7.336}, "sites": [["Na", "4c", 0.153, 0.25, 0.0503], ["Ga", "4c", 0.3992, 0.25, 0.2972], ["Br", "4c", 0.037, 0.25, 0.3854], ["Br", "4c", 0.4476, 0.25, 0.6034], ["Br", "8d", 0.2008, 0.4987, 0.7346]], "relaxed_in": "r²SCAN+rVV10", "starting_structure": "a calculated one from the Materials Project"}, "ground_state": {"method": "r²SCAN+rVV10", "program": "dft", "energy_above_hull_meV_per_atom": 0, "magnetic_order": "none"}, "notes_on_the_results": {"notes": ["The conductivity isn't settled, since at 300 K the calculated widths of its phonons are on average 11.9% of their frequencies, and we trust this perturbation theory only up to 8%. Without four-phonon scattering, whose calculated rates are unsure once they are so high, the mean width would be 7.6%. The fitted force constants give no imaginary phonon.", "The solution itself came to 0.29 W/(m K), as a mean over directions. That and the figures below may be far off, and count as no values. In our tests, crystals that were too anharmonic mostly came out at 0.4 to 0.9 times their measured conductivities, but CuI at 4 times. The force constants were fitted to the forces in 58 randomly displaced supercells, with Born charges found by perturbation theory with r²SCAN.", "By direction, the solution came to 0.28 W/(m K) along a, 0.31 along b and 0.27 along c.", "The heat capacity is 1.29 MJ/(m³ K). In displacements as large as classical thermal motion's, the cubic forces are 23% of the harmonic ones. The strongest bonds set that figure, which says little of a loosely held atom. Over all the modes, most of which carry little heat, the phonons' widths are on average 11.9% of their frequencies, and would be 7.6% without four-phonon scattering. Four-phonon collisions make 29% of the scattering of those that carry the heat.", "Half of the heat is carried by phonons below 21 cm⁻¹, and nine tenths below 91, in a spectrum that reaches 302 and whose widest gap runs from 207 to 254. Half is carried by free paths of over 4.2 nm, in modes that hold 1.2% of the heat capacity. Half is carried by phonons that are faster than 1.1 km/s, and half by those that live longer than 3.3 ps. These medians follow whichever modes still carry the heat, so more scattering can raise them.", "By frequency, in steps of 50 cm⁻¹ from zero, the shares of the heat are 84, 7, 2, 0, 0 and 7%. By branch, counted from the lowest at each wavevector, the first 6 carry 16, 24, 18, 7, 3 and 1%, and the other 66 together 31%.", "These are the 8 modes with the largest shares of the heat on this mesh of 245 wavevectors, each with its number of equivalent wavevectors, its frequency, speed and lifetime, and their joint share: branch 3 at q = (1/5, 0, 0), ×2, 12 cm⁻¹, 2.5 km/s, 16 ps, 3.5%; branch 3 at q = (0, 0, 1/7), ×2, 14 cm⁻¹, 2.1 km/s, 12 ps, 3.0%; branch 4 at q = (1/5, 0, 1/7), ×4, 19 cm⁻¹, 2.3 km/s, 6.0 ps, 2.8%; branch 2 at q = (1/5, 1/7, 0), ×4, 11 cm⁻¹, 1.6 km/s, 12 ps, 2.5%; branch 2 at q = (1/5, 1/7, 1/7), ×8, 15 cm⁻¹, 1.4 km/s, 7.9 ps, 2.5%; branch 2 at q = (0, 0, 1/7), ×2, 9 cm⁻¹, 1.4 km/s, 17 ps, 1.9%; branch 2 at q = (1/5, 0, 1/7), ×4, 10 cm⁻¹, 1.2 km/s, 14 ps, 1.9%; branch 3 at q = (0, 1/7, 0), ×2, 16 cm⁻¹, 2.2 km/s, 7.1 ps, 1.9%. The modes nearest Γ also stand for the longer waves that the mesh misses, so their shares, and those of the lowest frequencies, depend on the mesh. The four-phonon rates are sampled at random, so the lifetime and share of a mode that is scattered mostly that way can be far off.", "It would be 30% higher without four-phonon scattering, 1% higher with one isotope of each element, and the same by relaxation times, which treat every collision as resisting the flow. Tunnelling between modes gives 42% of it, or 0.12 W/(m K), which is left out of the shares of the heat above. Our own correction for the longest sound waves, which phono3py's mesh samples poorly, gives 7% of the conductivity. In grains of 100 nm, whose walls scatter every phonon, it is 0.27 W/(m K), or 93% as much. That includes 0.12 W/(m K) of tunnelling, which was calculated again with the walls' scattering added to the modes' widths. Of the heat in those grains, tunnelling aside, half is carried below 21 cm⁻¹ and nine tenths below 100, and the lowest three branches carry 55%. With tunnelling, the conductivity within such a grain is 0.26 W/(m K) along a, 0.30 along b and 0.26 along c. Tunnelling isn't calculated again for the mean values without four-phonon scattering and with one isotope of each element, but is held at 0.12 W/(m K).", "By the fitted force constants, the lowest optical mode at Γ is 14 cm⁻¹, moving the atoms mostly along b, with 66% of its kinetic energy on Br (60% on Br3) and 30% on Na; and the lowest mode of the waves that double the cell, at q = (1/2, 0, 0), is 9 cm⁻¹, moving the atoms mostly along b, with 75% of its kinetic energy on Br (44% on Br3 and 16% on Br2), 15% on Ga and 10% on Na. Under 40 cm⁻¹ the fit can be off by tens of cm⁻¹, and can hide a weak instability. A mode can be low because its atoms are heavy, so these shares needn't show which atom is held most loosely.", "At 300 K its phonons are strongly damped. Heat then also shifts their frequencies, which is left out, and can change the value by a third or more.", "In its harmonic spectrum, by frozen waves, a mode at Γ or on the zone's boundary is too soft, beside the calculation's noise, to be sure of its frequency or that it's real."]}, "run_times": {"this_property": ["Drawing of randomly displaced supercells: 1 s on 4 vCPUs (AMD EPYC).", "r²SCAN+rVV10 single point, 62 runs: from 9 s (72 atoms, 2 k-points) to 2.0 min (120 atoms, 6 k-points) on 16 vCPUs (AMD EPYC), summing to 19 min.", "r²SCAN DFPT permittivity and Born charges with their ground state (24 atoms, 18 k-points, further k-points of its own for the field's response): 37 s on 16 vCPUs (AMD EPYC).", "phono3py and FourPhonon, phonon Boltzmann transport with three-phonon scattering and randomly sampled four-phonon processes, after a fit of force constants to given forces (24 atoms, 245 three-phonon q-points): 5.1 min on 16 vCPUs (AMD EPYC).", "Together these used 6.6 vCPU-hours."]}}